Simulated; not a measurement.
{"formula": "BaTi2O5", "space_group": "Pnma", "property": "point defect", "of": {"defect": "O vacancy", "site": ["O", "4c", 0.2654, 0.25, 0.7201]}, "method": {"name": "HSE06 supercell at one k-point, with the atoms held where r²SCAN left them after a search in PBEsol, and corrected for its size", "program": "VASP 6.6.1, with our DFT code for the band gap and the permittivities, and pydefect 0.10.1 for the correction", "known_error": "Seven anion vacancies' levels were 0.5 eV from measured ones on average."}, "notes": ["In such a compound of Ti, HSE06's gap may be too wide as well as too narrow, and the levels' depths err with it.", "The remaining notes are on the crystal's structure and ground state.", "In a wide-gap oxide of Ti, V, Nb, Ta, Mo or W, the gap in r²SCAN is typically 0 to 15% below the measured edge of absorption, by our tests."], "caution": "Some of these results are doubtful; see the notes after them.", "values": {"host_band_gap_eV": 4.54, "stable_charges": [2, 1, 0], "further_charges_may_be_stable": true, "transition_levels": [{"charges": "+2/+1", "above_valence_band_eV": 3.75, "below_conduction_band_eV": 0.78}, {"charges": "+1/0", "above_valence_band_eV": null, "below_conduction_band_eV": null}]}, "structure": {"cell": {"a": 10.304, "b": 3.919, "c": 10.913}, "sites": [["Ba", "4c", 0.05, 0.25, 0.177], ["Ti", "4c", 0.1468, 0.25, 0.5923], ["Ti", "4c", 0.2662, 0.25, 0.8974], ["O", "4c", 0.0996, 0.25, 0.9246], ["O", "4c", 0.1992, 0.25, 0.417], ["O", "4c", 0.2654, 0.25, 0.7201], ["O", "4c", 0.3258, 0.25, 0.0694], ["O", "4c", 0.4893, 0.25, 0.8508]], "relaxed_in": "r²SCAN", "starting_structure": "a calculated one from the Materials Project"}, "ground_state": {"method": "r²SCAN", "program": "our DFT code", "energy_above_hull_meV_per_atom": 1, "magnetic_order": "none"}, "notes_on_the_results": {"notes": ["Charges from +2 to 0 were calculated, in a supercell of 96 atoms whose images lie 10.3 Å apart. There, at one mean-value k-point, away from Γ, VASP relaxed nine defect structures with PBEsol, and then, with r²SCAN, the best at each charge that the defect held. A relaxation stops, often at its first step in the second functional, once it is predicted to gain under 4 meV more in the first or 8 meV in the second, and that gain is counted. One that runs out of steps may have up to 50 meV left. The size correction (after Kumagai and Oba) uses a static permittivity of 15 to 25 by axis. Of three sites it is on the one that is lowest at a charge of +2, by 0.04 and 0.93 eV in PBEsol. Its other charges were started only there, and on another site its levels may differ. Of the five sites that O has, only three were calculated.", "VASP then ran HSE06 on three of the defect's structures and on the perfect cell, with the atoms held. Those are the states that were stable in r²SCAN or might become so, and the hybrid hasn't tested any other charge. The valence-band top is the perfect cell's highest level, moved by r²SCAN's step from its k-point to the true top, and the gap of 4.5 eV is HSE06's by our DFT code.", "As the Fermi level rises through the gap, the defect's charge goes from +2 to +1, then 0. (+2/+1) lies 3.75 eV above the valence-band top and 0.78 eV below the conduction-band bottom. (+1/0) isn't settled: at a charge of 0, a further electron may well be held like the one before it, but this method can't show by how much. It isn't known whether the defect can turn negative.", "Counting from the valence-band top, the study from r²SCAN's energies, in the same gap, has (+2/+1) at 3.72 eV; (+1/0) unsettled at 4.53 eV. That study's energy at a charge of +1 isn't plain r²SCAN's, whose self-interaction tends to spread a carrier. The trapped electron's energy is taken from its orbital, as calculated in the same structure without that carrier.", "At a charge of +2, one O atom nearby moves 2.5 Å, into the empty site (so that the vacancy is then on that atom's site), and then has 2 Ti at 1.85 to 1.89 Å. At a charge of +1, with one unpaired electron and 69% of the atoms' spin on one Ti, one O atom nearby moves 2.6 Å, into the empty site (so that the vacancy is then on that atom's site), and then has 2 Ti at 1.84 to 1.94 Å.", "At a charge of +1, HSE06 leaves a force of 0.9 eV/Å, net of any in the perfect cell, on an atom, so that state might gain up to some tenths of an eV by relaxing. With self-interaction taken out, the study in r²SCAN traps an electron 0.82 eV from the conduction-band bottom, at a charge of +1. Methods can differ by half an eV or more on such a carrier, even on one structure.", "These further numbers aren't settled. By HSE06's own states, at +2, +1 and 0, (+1/0) lies 0.14 eV inside the conduction band.", "At a charge of +2 and +1 the vacancy has moved from the site that is named to a neighbouring one, which may be of another kind. Only the nearest neighbours are listed, so longer bonds may be left out."]}, "run_times": {"this_property": ["Our DFT code, r²SCAN single point (32 atoms, 24 k-points): 22 s on 4 vCPUs (AMD EPYC).", "Our DFT code, HSE06 single point with band energies (32 atoms, 12 k-points, bands at 1 k-point): 1.8 min on 16 vCPUs (AMD EPYC).", "Our DFT code, r²SCAN single point with band energies (32 atoms, 48 k-points, bands at 4 k-points): 11 s on 16 vCPUs (AMD EPYC).", "Our DFT code, r²SCAN DFPT Γ-point phonons, permittivity and Born charges with their ground state (32 atoms, 24 k-points, further k-points of its own for the field's response): 1.7 min on 16 vCPUs (AMD EPYC).", "pydefect, finite-size charge corrections, 14 runs: 2 to 9 s each on 4 vCPUs (AMD EPYC), summing to 46 s.", "Its runs, timed or not, include those on the perfect crystal, and the semilocal search for the defect's structures."]}}